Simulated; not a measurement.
{"formula": "YAsO4", "space_group": "I4_1/amd", "property": "Seebeck coefficient against doping and temperature", "of": {"carriers": "holes"}, "method": {"name": "Boltzmann equation at a constant relaxation time, on HSE06's bands with spin–orbit coupling, as our own script fitted them to its levels and r²SCAN's", "program": "The DFT code and BoltzTraP2 26.3.1"}, "notes": ["BoltzTraP2 interpolated the bands from 120 k-points that symmetry leaves distinct, and misses further points near the edges by about 1 meV.", "Each mass is that of one parabolic band with as many holes and the same conductivity or Seebeck coefficient.", "The values without an axis are for grains of all orientations side by side.", "While one sign of carrier conducts, the coefficient depends on how the relaxation time changes with energy, and not on its length. The second set of values has scattering in proportion to the density of states, which in doped crystals missed measurements by more, nearly always falling short, and sometimes had the wrong sign.", "Doping only moves the Fermi level in the static crystal's bands, which is crude at 10²¹ per cm³. Phonon drag and polarons are left out, and whether the crystal can be so doped or so heated isn't calculated.", "The remaining notes are on the crystal's structure and ground state.", "The gap in r²SCAN is typically 20 to 30% too narrow, by our tests."], "caution": "Some of these results are doubtful; see the notes after them.", "structure": {"origin_choice": 2, "cell": {"a": 7.067, "c": 6.297}, "sites": [["Y", "4a", 0, 0.75, 0.125], ["As", "4b", 0, 0.25, 0.375], ["O", "16h", 0, 0.0686, 0.2008]], "relaxed_in": "r²SCAN", "starting_structure": "a calculated one from the Materials Project"}, "values": {"net_doping_per_cm3": [1e+18, 1e+19, 1e+20, 1e+21], "seebeck_coefficient_microvolt_per_K": {"300 K": [724, 526, 332, 168], "600 K": [832, 634, 436, 244], "900 K": [872, 674, 476, 279]}, "seebeck_coefficient_with_scattering_by_density_of_states_microvolt_per_K": {"300 K": [635, 437, 244, 94], "600 K": [754, 556, 360, 180], "900 K": [817, 619, 421, 230]}, "seebeck_coefficient_by_axis_microvolt_per_K": {"a": {"300 K": [713, 515, 322, 158], "600 K": [818, 619, 422, 231], "900 K": [861, 662, 464, 268]}, "c": {"300 K": [777, 579, 384, 209], "600 K": [874, 676, 478, 280], "900 K": [900, 702, 503, 304]}}, "conductivity_over_relaxation_time_1e18_per_ohm_m_s": {"300 K": [0.0091, 0.091, 0.91, 9.0], "600 K": [0.0087, 0.087, 0.87, 8.6], "900 K": [0.0079, 0.079, 0.79, 7.8]}, "conductivity_over_relaxation_time_by_axis_1e18_per_ohm_m_s": {"a": {"300 K": [0.011, 0.11, 1.1, 11], "600 K": [0.0097, 0.097, 0.97, 9.3], "900 K": [0.0083, 0.083, 0.83, 8.0]}, "c": {"300 K": [0.0046, 0.046, 0.47, 5.7], "600 K": [0.0066, 0.066, 0.66, 7.0], "900 K": [0.007, 0.07, 0.71, 7.2]}}, "fermi_level_below_the_valence_band_top_eV": {"300 K": [-0.15, -0.09, -0.02, 0.06], "600 K": [-0.36, -0.24, -0.12, 0.01], "900 K": [-0.6, -0.42, -0.24, -0.05]}, "conductivity_mass_in_electron_masses": {"300 K": [3.1, 3.1, 3.1, 3.1], "600 K": [3.3, 3.3, 3.3, 3.3], "900 K": [3.6, 3.6, 3.6, 3.6]}, "seebeck_mass_in_electron_masses": {"300 K": [5.9, 6.0, 6.1, 7.3], "600 K": [6.9, 6.9, 6.9, 7.0], "900 K": [6.3, 6.3, 6.3, 6.2]}, "highest_power_factor_over_relaxation_time_1e10_W_per_m_K2_s": {"300 K": 25, "600 K": 51, "900 K": 60}, "doping_at_that_power_factor_per_cm3": {"300 K": 1e+21, "600 K": 1e+21, "900 K": 1e+21}, "seebeck_coefficient_at_that_power_factor_microvolt_per_K": {"300 K": 168, "600 K": 244, "900 K": 279}, "gap_of_these_bands_eV": 6.11}, "ground_state": {"method": "r²SCAN", "program": "dft", "energy_above_hull_meV_per_atom": 0, "magnetic_order": "none"}, "notes_on_the_results": {"notes": ["The bands are r²SCAN's, corrected by a fit to HSE06's own levels at 40 k-points. Near the edges the fit misses a point that is left out of it by about 4 meV, on average.", "The bands have a gap of 6.11 eV, against a gap of 4.87 eV in r²SCAN with spin–orbit coupling.", "Within 0.3 eV of their top, the valence bands have maxima at Γ (one valley), at a point near k = (0, 0, 0.38) (2 valleys, 0.10 eV lower) and at a point near k = (0, 0, 0.43) (2 valleys, 0.12 eV lower). Here k is in the reciprocal axes of the conventional cell. Valleys with a barrier of under 15 meV between them count as one.", "The highest power factor is sought among the dopings of 10¹⁷ to 10²¹ per cm³ that give the coefficient the carriers' own sign, and leave the Fermi level within 0.5 eV of the gap. At 300, 600 and 900 K it is still rising at one of those limits."], "on_the_method": {"known_error": "In our only tests with gaps over 1 eV in r²SCAN, on three oxides and TiCoSb, whose gaps reach 2.2 eV, it fell short of all 14 measured coefficients, typically by a third."}}, "run_times": {"this_property": ["r²SCAN+SOC single point with band energies, 3 runs (12 atoms, 4×4×4 k-mesh): from 10 s (bands at 16 k-points) to 19 s (bands at 96 k-points) on 16 vCPUs (AMD EPYC), summing to 40 s.", "r²SCAN+SOC single point with band energies, 2 runs (12 atoms, 4×4×4 k-mesh): 16 s (bands at 6 k-points) and 17 s (bands at 8 k-points) on 4 vCPUs (AMD EPYC).", "Gaussian-process model of a hybrid's correction to the bands, 3 runs: 1 to 2 s each on 4 vCPUs (AMD EPYC), summing to 5 s.", "HSE06+SOC single point with band energies, 2 runs (12 atoms, 3×3×3 k-mesh, light settings): 70 s (bands at 15 k-points) and 81 s (bands at 19 k-points) on 16 vCPUs (AMD EPYC).", "BoltzTraP2, band interpolation and Boltzmann transport (12 atoms, 12 bands, 120 irreducible k-points): 7 s on 4 vCPUs (AMD EPYC).", "BoltzTraP2, band interpolation and search for valleys (12 atoms, 12 bands, 120 irreducible k-points): 4 s on 4 vCPUs (AMD EPYC).", "Together these used 54 vCPU-minutes."]}}